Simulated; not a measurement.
{"formula": "NaLi2Sb3S6", "space_group": "C2/m", "property": "orbital make-up of the electronic states", "method": {"name": "r²SCAN, with Löwdin's projections of the states", "program": "our DFT code", "known_error": "In our tests on 61 crystals, our DFT code and VASP agreed within 0.05 eV on a centre and 1 point on a share nine times in ten, but another choice of orbitals often changes a share by 10 to 60% of itself, and typically moves a centre by 0.1 eV, or by 0.3 for an early metal's d and 0.7 for a metal's p."}, "notes": ["Our DFT code projects the states on free atoms' orbitals, made orthogonal by Löwdin's method, and our own script averages over energy, so counts and shares are approximate.", "A shell's centre is the mean energy of the middle 80% of its filled states, over all its element's atoms, and its marks are the means around their 10% and 90% points. Its count includes its share of the bonds, so a formally empty shell has one too.", "Energies are from the valence-band top, and states are counted down to −17 eV. A shell may have gaps between its marks, so its centre is a mean and needn't be a level. Weight in a distant band can pull a mark far out, and the centre too.", "The shares of the highest filled and the lowest empty state are means over any states that are degenerate with them. Those within 0.3 eV can differ, since a flatter band nearby can outweigh that state.", "The rest of the states lies in shells that aren't named, such as most elements' outer s, or in no orbital, as between the atoms. Most metals' empty p shells aren't projected on, so their neighbours' counts and shares take in part of that weight.", "These states are calculated without spin–orbit coupling, which would split Sb 5p."], "caution": "The crystal's structure or ground state is in some doubt; see the notes after the results.", "values": {"filled_shells": {"Sb 5s": {"electrons_per_atom": 1.9, "centre_eV": -8.12, "lower_mark_eV": -13.2, "upper_mark_eV": -0.7}, "Sb 5p": {"electrons_per_atom": 2.3, "centre_eV": null, "lower_mark_eV": null, "upper_mark_eV": -2.6}, "S 3p": {"electrons_per_atom": 4.8, "centre_eV": -2.81, "lower_mark_eV": -5.6, "upper_mark_eV": -0.9}}, "shares_within_0.3_eV_of_the_valence_band_top_percent": {"S 3p": 74, "Sb 5s": 20, "Sb 5p": 2, "the rest": 4}, "shares_within_0.3_eV_of_the_conduction_band_bottom_percent": {"Sb 5p": 61, "S 3p": 13, "Sb 5s": 2, "the rest": 24}, "shares_of_the_highest_filled_state_percent": {"S 3p": 75, "Sb 5s": 21, "Sb 5p": 2, "the rest": 3}, "shares_of_the_lowest_empty_state_percent": {"Sb 5p": 63, "S 3p": 4, "Sb 5s": 1, "the rest": 32}}, "structure": {"cell": {"a": 17.074, "b": 3.912, "c": 7.943, "beta": 101.86}, "sites": [["Na", "2a", 0, 0, 0], ["Li", "4i", 0.3372, 0, 0.6893], ["Sb", "2c", 0, 0, 0.5], ["Sb", "4i", 0.3288, 0, 0.1718], ["S", "4i", 0.1695, 0, 0.599], ["S", "4i", 0.1783, 0, 0.1065], ["S", "4i", 0.4873, 0, 0.7334]], "relaxed_in": "r²SCAN", "starting_structure": "a calculated one from the Alexandria database"}, "ground_state": {"method": "r²SCAN", "program": "our DFT code", "energy_above_hull_meV_per_atom": 60, "magnetic_order": "none"}, "notes_on_the_results": {"notes": ["Part of Sb 5p lies far down, among the s bands, which pull its lower mark down to −12.6 eV, and can pull its centre too, which comes out at −4.95 eV, so neither is given as a value.", "The remaining notes are on the crystal's structure and ground state.", "Without spin–orbit coupling, a narrow gap in r²SCAN of a compound of Sb, Te, Hg or Tl can be too wide as well as too narrow."]}, "run_times": {"this_property": ["Our DFT code, r²SCAN single point with density of states (12 atoms, 196 k-points, 1,575-point k-mesh for the density of states): 54 s on 16 vCPUs (Intel Xeon)."]}}